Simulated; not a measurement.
{"formula": "KAuSe3", "space_group": "C2/c", "property": "orbital make-up of the electronic states", "method": {"name": "r²SCAN+rVV10, with Löwdin's projections of the states", "program": "our DFT code", "known_error": "In our tests on 61 crystals, our DFT code and VASP agreed within 0.05 eV on a centre and 1 point on a share nine times in ten, but another choice of orbitals often changes a share by 10 to 60% of itself, and typically moves a centre by 0.1 eV, or by 0.3 for an early metal's d and 0.7 for a metal's p."}, "notes": ["Our DFT code projects the states on free atoms' orbitals, made orthogonal by Löwdin's method, and our own script averages over energy, so counts and shares are approximate.", "A shell's centre is the mean energy of the middle 80% of its filled states, over all its element's atoms, and its marks are the means around their 10% and 90% points. Its count includes its share of the bonds, so a formally empty shell has one too.", "Energies are from the valence-band top, and states are counted down to −12 eV, or −17 for K 3p and Se 4p. A shell may have gaps between its marks, so its centre is a mean and needn't be a level. Weight in a distant band can pull a mark far out, and the centre too.", "The shares of the highest filled and the lowest empty state are means over any states that are degenerate with them. Those within 0.3 eV can differ, since a flatter band nearby can outweigh that state.", "The rest of the states lies in shells that aren't named, such as most elements' outer s, or in no orbital, as between the atoms. Most metals' empty p shells aren't projected on, so their neighbours' counts and shares take in part of that weight.", "These states are calculated without spin–orbit coupling, which would split Au 5d and Se 4p.", "The remaining notes are on the crystal's structure and ground state.", "The gap in r²SCAN+rVV10 is typically 20 to 30% too narrow, by our tests."], "structure": {"cell": {"a": 6.586, "b": 11.648, "c": 7.527, "beta": 102.12}, "sites": [["K", "4e", 0, 0.1629, 0.25], ["Au", "4e", 0, 0.4404, 0.25], ["Se", "4e", 0, 0.7994, 0.25], ["Se", "8f", 0.2547, 0.4262, 0.0611]], "relaxed_in": "r²SCAN+rVV10", "starting_structure": "a calculated one, made by putting other elements into a structure from the Materials Project or the Crystallography Open Database and relaxing it with the learned potential PET-OMat"}, "values": {"filled_shells": {"K 3p": {"electrons_per_atom": 6.0, "centre_eV": -13.6, "lower_mark_eV": -13.7, "upper_mark_eV": -13.4}, "Au 5d": {"electrons_per_atom": 9.6, "centre_eV": -3.36, "lower_mark_eV": -5.0, "upper_mark_eV": -1.9}, "Se 4p": {"electrons_per_atom": 4.4, "centre_eV": -2.7, "lower_mark_eV": -5.9, "upper_mark_eV": -0.5}}, "shares_within_0.3_eV_of_the_valence_band_top_percent": {"Se 4p": 82, "Au 5d": 7, "the rest": 11}, "shares_within_0.3_eV_of_the_conduction_band_bottom_percent": {"Se 4p": 77, "Au 5d": 5, "the rest": 18}, "shares_of_the_highest_filled_state_percent": {"Se 4p": 81, "Au 5d": 8, "the rest": 12}, "shares_of_the_lowest_empty_state_percent": {"Se 4p": 63, "Au 5d": 10, "the rest": 27}}, "ground_state": {"method": "r²SCAN+rVV10", "program": "our DFT code", "energy_above_hull_meV_per_atom": 47, "magnetic_order": "none"}, "notes_on_the_results": {"notes": ["The highest energy at which K 3p holds most of the states is −13.46 eV, and the next band begins 0.10 eV above that."]}, "run_times": {"this_property": ["Our DFT code, r²SCAN+rVV10 single point with density of states (10 atoms, 100 k-points, 800-point k-mesh for the density of states): 70 s on 16 vCPUs (Intel Xeon)."]}}